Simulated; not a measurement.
{"formula": "KSbS2", "space_group": "C2/c", "property": "surface energy and band edges", "of": {"face": "(1 1 0)", "termination": "K, with S at 0.47 Å beneath it as cut"}, "method": {"name": "r²SCAN+rVV10 on a slab, with HSE06 for the band edges that are marked so", "program": "dft", "known_error": "In our tests on ten faces, ionisation energies were on average 0.4 eV off in HSE06 and 0.8 in r²SCAN, and up to 1.1 and 1.7 too low (MgO), and seven faces' affinities 0.3 and 0.4 eV off on average, and up to 0.9 and 1.2; the surface energy is untested."}, "notes": ["The cut breaks 10.0 K–S (3.17 to 3.19 Å) bonds per nm², for the two new faces together.", "The slab is bare and stoichiometric. A learned potential (PET-OMat) chose its cut and starting positions, from which r²SCAN+rVV10 relaxed it, with its middle held. A reconstruction may have been missed.", "The values leave out spin–orbit coupling.", "The remaining notes are on the crystal's structure and ground state.", "The gap in r²SCAN+rVV10 is typically 20 to 30% too narrow, by our tests."], "structure": {"cell": {"a": 8.845, "b": 8.908, "c": 6.871, "beta": 122.15}, "sites": [["K", "4e", 0, 0.14, 0.25], ["Sb", "4e", 0, 0.5962, 0.25], ["S", "8f", 0.2037, 0.425, 0.2235]], "relaxed_in": "r²SCAN+rVV10", "starting_structure": "a calculated one from the Materials Project", "slab": {"atoms": 32, "thickness_A": 22.9, "surface_cell": {"a": 6.28, "b": 6.87, "gamma": 112.0}}}, "values": {"surface_energy_J_per_m2": 0.27, "ionisation_energy_eV": 3.86, "electron_affinity_eV": 2.16, "ionisation_energy_hse06_eV": 4.11, "electron_affinity_hse06_eV": 1.9, "gap_at_face_eV": 1.7, "tensile_surface_stress_averaged_over_directions_N_per_m": 0.2, "outer_atoms_move_out_from_slab_middle_A": {"K": -0.09}}, "ground_state": {"method": "r²SCAN+rVV10", "program": "dft", "energy_above_hull_meV_per_atom": 0, "magnetic_order": "none"}, "run_times": {"this_property": ["The learned potential PET-OMat, first guess at the structure, which DFT may not use (8 atoms): 8 s on 4 vCPUs (AMD EPYC).", "The learned potential PET-OMat, screening and relaxations of candidate slabs, 3 runs (at most 128 atoms): from 37 s (1 face) to 2.0 min (13 faces) on 16 vCPUs, summing to 3.3 min.", "r²SCAN+rVV10 relaxation in a fixed cell (24 atoms, 9 k-points, cell with vacuum, 9 steps): 2.5 min on 4 vCPUs (Intel Xeon Platinum 8124M).", "r²SCAN+rVV10 single point, 4 runs: from 6 s (8 atoms, 54 k-points) to 49 s (24 atoms, 16 k-points, cell with vacuum) on 4 vCPUs (Intel Xeon 6975P-C), summing to 75 s.", "r²SCAN+rVV10 relaxation in a fixed cell, 5 runs (9 k-points, cell with vacuum): from 17 s (24 atoms, 7 steps) to 26 s (32 atoms, 5 steps) on 16 vCPUs (AMD EPYC), summing to 1.8 min.", "r²SCAN+rVV10 single point, 5 runs (cell with vacuum): from 9 s (24 atoms, 12 k-points) to 18 s (32 atoms, 16 k-points) on 16 vCPUs (AMD EPYC), summing to 62 s.", "r²SCAN+rVV10 single point, 3 runs (24 atoms, 4 k-points, cell with vacuum): 16 to 22 s each on 4 vCPUs (AMD EPYC), summing to 59 s.", "r²SCAN+rVV10 single point with band energies, 3 runs (bands at 20 k-points, cell with vacuum): from 28 s (32 atoms, 12 k-points) to 44 s (32 atoms, 16 k-points) on 16 vCPUs (AMD EPYC), summing to 1.7 min.", "r²SCAN+rVV10 single point with band energies (8 atoms, 36 k-points, bands at 1 k-point): 6 s on 4 vCPUs (AMD EPYC).", "HSE06 single point with band energies (8 atoms, 36 k-points, bands at 2 k-points): 12 s on 16 vCPUs (AMD EPYC).", "HSE06 single point, 3 runs (24 atoms, 4 k-points, cell with vacuum): 19 to 26 s each on 16 vCPUs (AMD EPYC), summing to 65 s.", "Together these used 2.8 vCPU-hours.", "These runs were for 3 cuts of its faces together."]}}